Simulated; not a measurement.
{"property": "capture of carriers at a defect's level", "host": "wurtzite GaN", "formula": "GaN", "space_group": "P6_3mc", "defect": "Cd on a site of Ga next to Cd on a site of Ga", "symbol": "Cd_Ga–Cd_Ga", "level": "(-1/-2)", "series": ["Capture at the levels of Cd_Ga–Cd_Ga in wurtzite GaN", "Capture at the (-1/-2) level of Cd_Ga in wurtzite GaN, alone and with a neighbouring defect"], "method": "Every value is calculated by DFT, and not measured, in our plane-wave PAW DFT code. Each is under its method's name: the screened hybrid HSE06; DD-r²SCAN, which is r²SCAN with a share of 1/ε∞ = 0.184 of unscreened exact exchange; the middle-range hybrid HISS; or plain r²SCAN, whose gap is too narrow. The cell has 156 sites, on r²SCAN's lattice, with one mean-value k-point and smooth cutoffs centred on 480 eV (HSE06 and HISS) and 510 eV (DD-r²SCAN and r²SCAN). Each charge's start came from a search of many sites, shapes and spins in r²SCAN and HSE06, on an earlier build. HSE06 relaxed those starts. To find two states that a downhill path joins, one charge's structure is then given the other charge and relaxed. Each method relaxed both states at those spins, and followed each along the line through the minima, with closed shells kept unpolarised. Lower electronic states were searched for at both minima's structures, and not at the other points. The points take a looser SCF tolerance than the default, which moved a test's energy by under 0.2 meV. Where the carrier leaves its orbital on the defect, the difference of the two curves is extended as a straight line. Levels have Kumagai and Oba's correction (Phys. Rev. B 89, 195205), and count from that method's own band edges. The ions beyond the cell are added, as a second vibration that a point charge displaces, to the relaxation energies, Huang–Rhys factors, light, barriers and cross-sections. Cross-sections follow Alkauskas, Yan and Van de Walle (Phys. Rev. B 90, 075202), on each method's anharmonic curves. All take HSE06's electron–phonon coupling with the bands within 26 meV of the edge, uncorrected for the cell's charge, and a point charge's Sommerfeld factor at HSE06's harmonic mean mass. That analysis is by our own code. There is no spin–orbit coupling, dispersion term, vibrational entropy or narrowing of the gap by vibrations.", "lab_check": {"result": "This kind missed most of the marks that were set before it was compared with measurements. Only its levels passed. The figures are HSE06's, mostly for Si, Ge and GaN, and no gate oxide or silicon nitride was checked.", "levels": "Passed in HSE06 and DD-r²SCAN, and missed in the other two. 55 of 57 were found, and missed by 0.13 eV on average (10% of the gap), and by up to 0.67. DD-r²SCAN's missed by 0.13, HISS's by 0.18 and r²SCAN's by 0.28. Differences within a host missed by 0.14 eV, which is 90% of their mean size, though those over 0.2 eV had the right sign in 93% of pairs. The only three in oxides (Ga₂O₃ and ZnO) were all about 0.4 eV too shallow (34 to 71% of their depth). HSE06's gaps of GaN and AlN are 8% too narrow, and the other hybrids' 5 to 16% too wide. Oxides' gaps may be further off.", "relaxation_energies": "Missed. 20 were too large by 0.17 eV on average (53% of the measured mean), as an offset and not a factor, and the other hybrids' were larger still. In GaN about 0.07 eV of that comes from how the measured ones are defined. Changes within a host were good to 28%, and those over 0.1 eV had the right sign in 96% of pairs. Ten phonon energies were 37% too low, largely as they leave out the ions beyond the cell.", "light": "Missed. All 16 energies were too low, by 0.45 eV on average (17%; DD-r²SCAN's missed by 12% and HISS's by 11%) and by up to 1.3 in ZnO, though changes over 0.2 eV within a host all had the right sign. Ten widths in GaN were within 11% on average, but their order was unreliable.", "cross_sections": "Missed badly. 30 of 44 got a value. The 16 that release under three times their relaxation energy were off by a median factor of 10, and by up to 10⁵. The other 14 were off by a median factor of about 6,000, and by up to 10¹⁰ or more, nearly all too low, as were all 7 at attractive centres.", "barriers": "Missed. The cross-sections' own had a value for only 11, which missed by 0.02 eV on average, or as much as their size. Of the 16 classical barriers on the curves, 8 were under 0.1 eV, and the rest were 0.12 to 2.3 eV. So a high barrier or a small cross-section here doesn't show that the real capture is slow."}, "known_error": "A random sample, of 69 levels of 25 defects, was repeated in HSE06 in a cell about twice as large, at one k-point. In gaps over 2 eV the levels moved by 0.3% of the gap on average, the relaxation energies by 1.5% of their mean and the barriers by 5% of theirs. In narrower gaps those were 1.3%, 7% and 27%, the last mostly in a few cases. Cross-sections typically moved under twofold, but at worst by over 10⁵ (in Ge). By the later, fuller set of those repeats, about one in nine distances between the minima, and one in seven Huang–Rhys factors, moved by 10% or more. Searching 26 crossings in all coordinates changed their barriers by about 20% of their mean, and lowered 5 by over 0.1 eV. In a small cell, VASP's HSE06 repeated 172 sums of the two relaxation energies to 0.3% of their mean in the wider gaps, and to 0.5% in the narrower. In one more it ended in another electronic state, and was 55% higher. A barrier that rests on an extended curve is rough. Searching 61 defects again, with three times the random moves, found a lower state at 7 of their 183 stable charges (4%).", "definitions": "Q is the mass-weighted distance along the straight line from the higher charge's minimum (x = 0) to the lower's (x = 1). A charge's relaxation energy is its energy at the other's structure above its own minimum. Its phonon energy is from the cell's curvature along Q about that minimum, and its Huang–Rhys factor counts the phonons in its relaxation. A barrier on the curves is the least classical energy at which the two states meet, with the carrier at its band's edge. Tunnelling or a crossing off the line can make a real activation energy far lower, and a repulsive centre's field adds to it. Marcus's is (released − λ)²/4λ, for the mean relaxation energy λ, where the two are within twofold. A capture is inverted if it releases more than the final charge's relaxation energy. Light's energies are vertical ones, between the level and that band's edge. They're given where they lie in the gap and both charges keep the carrier on the defect, and don't show that it glows. A width is at half height, for a Gaussian. It takes one vibration along the line for all those in the cell, and so is narrower than they would give wherever soft and stiff ones both take part. A cross-section is for direct capture by many phonons alone, into one final structure, and is the coefficient over √(3kT/m), with the density-of-states mass. It leaves out capture through excited or hydrogen-like states, other vibrations, Auger capture and light, so a real one can be far larger. The carrier is taken to be in its band, though many oxides trap holes by themselves. A host's atom between the sites, with an empty site beside it, has sometimes just swung aside by about 1 Å, with its bonds whole. A small v is a vacancy.", "notes_with_values_in_HSE06_unless_they_name_another_method": ["Some of these results are doubtful; see the notes after them."], "band_gap_eV": {"HSE06": 3.21, "DD-r²SCAN": 3.69, "HISS": 4.06, "r²SCAN": 2.36}, "level_above_valence_band_eV": {"HSE06": 1.32, "DD-r²SCAN": 1.59, "HISS": 1.64, "r²SCAN": 0.98}, "distance_between_the_minima_u½Å": {"HSE06": 1.35, "DD-r²SCAN": 1.43, "HISS": 1.61, "r²SCAN": 1.07}, "longest_move_of_an_atom_Å": {"HSE06": 0.07, "DD-r²SCAN": 0.07, "HISS": 0.08, "r²SCAN": 0.05}, "part_of_each_relaxation_energy_from_ions_beyond_the_cell_eV": 0.14, "states": [{"charge": -1, "net_spin_μB": 1, "structure_in_HSE06": "One Cd lies on a 4-fold site of Ga, with 4 N at 2.15 to 2.19 Å. One Cd lies on a 4-fold site of Ga, with 4 N at 2.15 to 2.19 Å. Those two atoms are 3.18 Å apart.", "relaxation_energy_eV": {"HSE06": 0.37, "DD-r²SCAN": 0.4, "HISS": 0.49, "r²SCAN": 0.28}, "phonon_energy_meV": {"HSE06": 32, "DD-r²SCAN": 33, "HISS": 33, "r²SCAN": 31}, "Huang_Rhys_factor": {"HSE06": 8.5, "DD-r²SCAN": 9.4, "HISS": 12.0, "r²SCAN": 5.8}}, {"charge": -2, "net_spin_μB": 0, "structure_in_HSE06": "One Cd lies on a 4-fold site of Ga, with 4 N at 2.14 to 2.19 Å. One Cd lies on a 4-fold site of Ga, with 4 N at 2.14 to 2.20 Å. Those two atoms are 3.19 Å apart.", "relaxation_energy_eV": {"HSE06": 0.42, "DD-r²SCAN": 0.46, "HISS": 0.56, "r²SCAN": 0.31}, "phonon_energy_meV": {"HSE06": 36, "DD-r²SCAN": 37, "HISS": 37, "r²SCAN": 35}, "Huang_Rhys_factor": {"HSE06": 9.3, "DD-r²SCAN": 10.0, "HISS": 13.0, "r²SCAN": 6.3}}], "electron_capture": {"reaction": "Cd_Ga–Cd_Ga(-1) + e⁻ → Cd_Ga–Cd_Ga(-2)", "centre": "repulsive", "energy_released_eV": {"HSE06": 1.89, "DD-r²SCAN": 2.1, "HISS": 2.42, "r²SCAN": 1.39}, "Marcus's_barrier_eV": {"HSE06": 1.42, "DD-r²SCAN": 1.63, "HISS": 1.72, "r²SCAN": 1.02}, "emitted_light_eV": {"HSE06": 1.47, "DD-r²SCAN": 1.64, "HISS": 1.86, "r²SCAN": 1.08}, "its_width_at_0_K_eV": {"HSE06": 0.36, "DD-r²SCAN": 0.38, "HISS": 0.4, "r²SCAN": 0.33}, "absorbed_light_that_frees_the_carrier_eV": {"HSE06": 2.26, "DD-r²SCAN": 2.5, "HISS": 2.91, "r²SCAN": 1.66}, "doubts_on_the_cross_section": "In HSE06 the capture releases over three times its relaxation energy, where one vibration gives far too little, and other routes usually take over. The coupling along the line is very weak, as it is where symmetry forbids it, so other vibrations, or a band just past the edge, may carry the capture.", "direct_multiphonon_cross_section_at_300_K_cm²": {"HSE06": "under 1e-24", "DD-r²SCAN": "under 1e-24", "HISS": "under 1e-24", "r²SCAN": "under 1e-24"}, "in_HSE06": {"coupling_eV_per_u½Å": 0.0012, "coupling_taken_at": "Cd_Ga–Cd_Ga(-2)", "Sommerfeld_factor_at_300_K": 0.034}}, "hole_capture": {"reaction": "Cd_Ga–Cd_Ga(-2) + h⁺ → Cd_Ga–Cd_Ga(-1)", "centre": "attractive", "energy_released_eV": {"HSE06": 1.32, "DD-r²SCAN": 1.59, "HISS": 1.64, "r²SCAN": 0.98}, "barrier_rests_on_an_extended_curve_in": "HSE06, DD-r²SCAN and HISS", "Marcus's_barrier_eV": {"HSE06": 0.55, "DD-r²SCAN": 0.78, "HISS": 0.6, "r²SCAN": 0.4}, "emitted_light_eV": {"HSE06": 0.96, "DD-r²SCAN": 1.19, "HISS": 1.15, "r²SCAN": 0.7}, "its_width_at_0_K_eV": {"HSE06": 0.33, "DD-r²SCAN": 0.34, "HISS": 0.36, "r²SCAN": 0.3}, "absorbed_light_that_frees_the_carrier_eV": {"HSE06": 1.74, "DD-r²SCAN": 2.05, "HISS": 2.2, "r²SCAN": 1.29}, "doubts_on_the_cross_section": "In HSE06 the capture releases over three times its relaxation energy, where one vibration gives far too little, and other routes usually take over. An attractive centre often captures much faster through its hydrogen-like states.", "direct_multiphonon_cross_section_at_300_K_cm²": {"HSE06": 1.5e-18, "DD-r²SCAN": 1.7e-20, "HISS": 1.4e-19, "r²SCAN": 5.4e-17}, "its_range_among_the_hybrids_in_decades": 1.9, "in_HSE06": {"coupling_eV_per_u½Å": 0.026, "coupling_taken_at": "Cd_Ga–Cd_Ga(-1)", "Sommerfeld_factor_at_300_K": 23.0, "coefficient_at_300_K_cm³_per_s": 1.5e-11, "cross_section_cm²": {"150 K": 1.3e-18, "450 K": 2.9e-18}, "its_activation_energy_near_300_K_eV": 0.03}}, "agreement_between_methods": {"the_level_lies": {"in the gap's lower half": "HSE06, DD-r²SCAN, HISS and r²SCAN"}, "the_lower_barrier_on_the_curves_is": {"the hole's": "HSE06, HISS and r²SCAN", "the electron's": "DD-r²SCAN"}, "the_electron's_capture_is": {"inverted": "HSE06, DD-r²SCAN, HISS and r²SCAN"}, "the_hole's_capture_is": {"inverted": "HSE06, DD-r²SCAN, HISS and r²SCAN"}, "range_of_λ_among_the_hybrids_as_percent_of_its_mean": 29}, "atoms_in_HSE06": {"orbital_that_takes_the_carrier": "By Löwdin's projections at x = 0.5 and one k-point, which can make like atoms differ, it has 49% on N7 (mostly p), 11% on N6 (mostly p) and 6% on N4 (mostly p), and 3% on the half of the atoms that is furthest from the defect.", "bonds_and_near_distances_that_change_most_Å_from_-1_to_-2": ["N7–Cd2 2.193 → 2.137", "N7–Ga3 1.894 → 1.843", "N7–Ga2 1.895 → 1.844", "N7–Cd1 2.190 → 2.140", "N1–Cd1 2.147 → 2.184", "N6–Ga1 1.916 → 1.890"], "columns": "atom | place at x = 0, in Å from the defect's middle | move to x = 1, in Å | moments at x = 0 and 1, in μB | Bader charges likewise", "nearest_atoms": ["N1 | 0.97 -0.56 -1.98 | -0.01 0.01 0.00 | 0.00 0.00 | -1.65 -1.66", "N2 | 2.53 0.60 0.60 | 0.01 0.00 0.01 | 0.00 0.00 | -1.65 -1.66", "N3 | 0.74 -2.49 0.60 | 0.01 0.00 0.00 | 0.00 0.00 | -1.65 -1.66", "N4 | -2.61 -0.53 -1.96 | -0.02 -0.01 -0.04 | 0.05 0.00 | -1.64 -1.67", "N5 | -0.84 2.52 -1.95 | 0.00 0.03 -0.03 | 0.04 0.00 | -1.64 -1.67", "N6 | 0.72 -0.42 3.47 | 0.03 -0.02 0.06 | 0.10 0.00 | -1.61 -1.67", "N7 | -1.07 0.61 0.87 | 0.03 -0.02 -0.01 | 0.53 0.00 | -1.31 -1.62", "Ga1 | 2.34 0.50 3.94 | 0.01 -0.01 0.01 | 0.00 0.00 | 1.69 1.69", "Ga2 | -0.87 2.43 1.38 | 0.00 -0.07 -0.02 | 0.02 0.00 | 1.69 1.69", "Ga3 | -2.55 -0.46 1.38 | 0.06 0.04 -0.02 | 0.02 0.00 | 1.69 1.69"]}, "curves_in_HSE06": {"columns": "x | Q in u½Å | the cell's energy in eV above its own minimum, of Cd_Ga–Cd_Ga(-1) | of Cd_Ga–Cd_Ga(-2). Brackets mark a point that the curve leaves out, as one charge's electrons are changing their state there or before it, and a dash one that wasn't obtained.", "points": ["-3.41 | -4.61 | 2.594 | 4.937", "-2.49 | -3.37 | 1.396 | 3.174", "-1.62 | -2.20 | 0.599 | 1.838", "-0.79 | -1.07 | 0.141 | 0.871", "0.00 | 0.00 | 0.000 | 0.278", "0.25 | 0.34 | 0.014 | 0.157", "0.50 | 0.68 | 0.056 | 0.070", "1.70 | 2.31 | 0.639 | 0.144", "2.43 | 3.30 | (1.274) | 0.607", "3.17 | 4.29 | – | 1.407", "3.92 | 5.31 | – | 2.608"]}, "host_crystal": {"primitive_cell_Å": ["3.1839 0.0000 0.0000", "-1.5920 2.7574 0.0000", "0.0000 0.0000 5.1846"], "supercell_matrix": [[3, -1, 1], [-2, -3, 2], [1, -2, -2]], "nearest_image_Å": 12.6, "means_over_directions_in_r²SCAN": {"optical_permittivity": 5.43, "static_permittivity": 9.95, "mean_longitudinal_optical_phonon_meV": 91}, "masses_of_one_band_and_valley_in_HSE06": {"electron": {"density_of_states": 0.2, "harmonic_mean": 0.2}, "hole": {"density_of_states": 1.4, "harmonic_mean": 0.51}}}, "notes_on_the_results": {"notes_with_values_in_HSE06_unless_they_name_another_method": ["In the search for starts this pair at -2 lay above its separated parts at every Fermi level, so there it isn't bound, and would last only while they can't move."]}, "run_times": ["HSE06 relaxation and search for lower electronic states in our DFT code, 3 runs (156 atoms): 19 to 26 s each on one H100.", "HSE06 in our DFT code: both charges' relaxations, the points of both curves, and the searches for lower electronic states (156 atoms): 259 s on one H100.", "HSE06 relaxation of the perfect supercell, and band edges in the primitive cell, in our DFT code (156 atoms): 19 s on one H200.", "HSE06 electron–phonon couplings with the band edges in our DFT code (156 atoms): 129 s on one H100.", "DD-r²SCAN in our DFT code: both charges' relaxations, the points of both curves, and the searches for lower electronic states (156 atoms): 194 s on one H100.", "DD-r²SCAN relaxation of the perfect supercell, and band edges in the primitive cell, in our DFT code (156 atoms): 17 s on one H200.", "HISS in our DFT code: both charges' relaxations, the points of both curves, and the searches for lower electronic states (156 atoms): 207 s on one H100.", "HISS relaxation of the perfect supercell, and band edges in the primitive cell, in our DFT code (156 atoms): 28 s on one H200.", "r²SCAN in our DFT code: both charges' relaxations, the points of both curves, and the searches for lower electronic states (156 atoms): 667 s on 32 vCPUs (Intel Xeon 6975P-C).", "r²SCAN relaxation of the perfect supercell, and band edges in the primitive cell, in our DFT code (156 atoms): 12 s on one H200."]}